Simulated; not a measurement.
{"formula": "HfPd6Pt", "space_group": "P4/mmm", "property": "orbital make-up of the electronic states", "method": {"name": "r²SCAN, with Löwdin's projections of the states", "program": "our DFT code", "known_error": "In our tests on 61 crystals, our DFT code and VASP agreed within 0.05 eV on a centre and 1 point on a share nine times in ten, but another choice of orbitals often changes a share by 10 to 60% of itself, and typically moves a centre by 0.1 eV, or by 0.3 for an early metal's d and 0.7 for a metal's p."}, "notes": ["Our DFT code projects the states on free atoms' orbitals, made orthogonal by Löwdin's method, and our own script averages over energy, so counts and shares are approximate.", "A shell's centre is the mean energy of the middle 80% of its filled states, over all its element's atoms, and its marks are the means around their 10% and 90% points. Its count includes its share of the bonds, so a formally empty shell has one too.", "Energies are from the Fermi level, and states are counted down to −12 eV, or −17 for Hf 5d. A shell may have gaps between its marks, so its centre is a mean and needn't be a level. Weight in a distant band can pull a mark far out, and the centre too.", "Densities of states are of both spins, and are converged to about 5%, except beside narrow peaks and in dips. Those at the Fermi level are averaged over about 0.1 eV, so beside a steep edge they take in its tail.", "The rest of the states lies in shells that aren't named, such as most elements' outer s, or in no orbital, as between the atoms. Most metals' empty p shells aren't projected on, so their neighbours' counts and shares take in part of that weight.", "These states are calculated without spin–orbit coupling, which would split Hf 5d and Pt 5d."], "values": {"filled_shells": {"Hf 5d": {"electrons_per_atom": 2.6, "centre_eV": -3.2, "lower_mark_eV": -5.1, "upper_mark_eV": -0.8}, "Pd 4d": {"electrons_per_atom": 9.3, "centre_eV": -2.78, "lower_mark_eV": -4.8, "upper_mark_eV": -0.7}, "Pt 5d": {"electrons_per_atom": 9.0, "centre_eV": -2.54, "lower_mark_eV": -4.9, "upper_mark_eV": -0.4}}, "states_at_the_fermi_level_per_eV_per_atom": 0.81, "mean_states_per_eV_per_atom_in_ranges_from_the_fermi_level": {"−1.5 to 0 eV": 1.38, "−0.3 to 0 eV": 1.16, "0 to 0.3 eV": 0.5, "0 to 1.5 eV": 0.31}, "shares_at_the_fermi_level_percent": {"Pd 4d": 61, "Pt 5d": 20, "Hf 5d": 7, "the rest": 12}, "states_at_the_fermi_level_per_eV_per_atom_of_its_element": {"Hf 5d": 0.43, "Pd 4d": 0.66, "Pt 5d": 1.3}}, "structure": {"cell": {"a": 5.568, "c": 3.981}, "sites": [["Hf", "1a", 0, 0, 0], ["Pd", "2f", 0, 0.5, 0], ["Pd", "4k", 0.2494, 0.2494, 0.5], ["Pt", "1c", 0.5, 0.5, 0]], "relaxed_in": "r²SCAN", "starting_structure": "a calculated one from the Alexandria database"}, "ground_state": {"method": "r²SCAN", "program": "our DFT code", "energy_above_hull_meV_per_atom": 61, "magnetic_order": "none"}, "notes_on_the_results": {"notes": ["Within 1.5 eV of the Fermi level the density of states, per eV and atom and averaged over about 0.1 eV, is highest (1.81) at −0.40 eV. Within 1.5 eV of the Fermi level it is lowest (0.20) at +1.35 eV."]}, "run_times": {"this_property": ["Our DFT code, r²SCAN single point with density of states (8 atoms, 441 k-points, 2,448-point k-mesh for the density of states): 15 s on 16 vCPUs (AMD EPYC)."]}}